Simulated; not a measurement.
{"material": "amorphous Hf₆₀Y₂₇Al₁₃ oxide", "family": "amorphous high-κ oxides", "design": {"base": "Hf", "second": "Al", "second_percent": 13, "third": "Y", "third_percent": 27, "fourth": null, "fourth_percent": 0, "nitrogen": 0}, "nominal_atomic_percent": {"Al": 4.64, "Hf": 21.43, "O": 64.29, "Y": 9.64}, "method": "One cell of this glass, which learned potentials quenched from the melt and DFT then relaxed. One cell's values scatter about the glass's. Springs kept the hot anions from pairing. So fast a quench leaves more disorder than a real glass has, and the composition may really crystallise or unmix. VASP then calculated the cells in r²SCAN+rVV10 at one k-point, without spin. A cell counts as relaxed if no force is over 0.15 eV/Å. A learned potential proposes how the ions follow a strain or a field, and directions in which it slides are pinned. That can leave one cell's modulus a fifth too high. The moduli are Voigt's averages, an upper bound. Neighbours are counted within 1.32 times the cation's usual distance to its three nearest anions, and their means are over the cations. The mean bond length averages each kind of bond's median. The formation energy is from the elements' crystals and molecules, whose runs had their own cutoff and k-meshes, with no correction. The electrons' responses are plain r²SCAN's. The spectrum is of independent electrons on a finer mesh, with the empty bands raised by HSE06's shift. Tauc's line is fitted where α is 30,000 to 200,000 per cm, and no gap is given where it ends well below the cells' lowest transitions. The index is at 633 nm, from ε∞ in a finite field, with that spectrum's dispersion.", "check_against_measurements": {"summary": "Against measurements on dense films and bulk glasses of oxides and oxynitrides, this method's mean error, and its root-mean-square error in a change, were: density 1% low and 5% (45 cases); Young's modulus 18% low and 21% (29 cases); index 1% high and 3% (34 cases); dielectric constant κ 3% low and 37% (76 cases); Tauc gap 13% low and 23% (31 cases, and 1 with no value). Over amorphous materials of all sorts, they were 1% high and 2% for 50 bond lengths, and 1% high and 13% for 53 coordination numbers. No formation energy or thermal conductivity was compared.", "properties": {"density": {"bar": "met", "least_change_taken_as_resolved": "12%"}, "Young's modulus": {"bar": "missed, with an error in a change of 21% (23% among films), against a bar of 11% and 64% for predicting no change", "least_change_taken_as_resolved": "26%"}, "refractive index": {"bar": "missed, with an error in a change of 4.1% among films, against a bar of 3.5% and 19% for predicting no change", "least_change_taken_as_resolved": "7%"}, "dielectric constant κ": {"bar": "missed, with an error in a change of 37% (45% among films), against a bar of 15% and 90% for predicting no change", "least_change_taken_as_resolved": "57%"}, "Tauc gap": {"bar": "missed, with an error in a change of 23%, against a bar of 9% and 39% for predicting no change", "least_change_taken_as_resolved": "26%"}, "mean bond length": {"bar": "missed, with an error in a change of 2.7% among films, against a bar of 2% and 22% for predicting no change", "least_change_taken_as_resolved": "4%"}, "mean coordination number": {"bar": "missed, with an error in a change of 13% (15% among films), against a bar of 10% and 69% for predicting no change", "least_change_taken_as_resolved": "17%"}}}, "atoms_in_the_cell": {"Al": 5, "Hf": 21, "O": 63, "Y": 9}, "density_g_per_cm3": 7.389, "youngs_modulus_gpa": 142.127, "mean_coordination": 5.971, "mean_bond_length_angstrom": 2.114, "formation_energy_ev_per_atom": -3.706, "bulk_modulus_gpa": 128.796, "shear_modulus_gpa": 53.996, "failures": [], "structure_from_the_learned_potential": {"cubic_cell_side_angstrom": 10.868, "positions_angstrom": {"Al": [[5.327, 6.113, 9.286], [3.478, 8.075, 3.472], [2.048, 9.399, 6.275], [4.383, 4.3, 0.708], [9.296, 5.238, 2.599]], "Hf": [[6.51, 2.147, 2.288], [9.636, 1.648, 3.239], [2.196, 2.097, 2.227], [6.488, 3.325, 5.255], [2.266, 7.89, 8.798], [8.879, 9.126, 2.402], [5.418, 9.99, 2.023], [4.031, 7.415, 0.631], [2.925, 3.292, 9.111], [4.315, 0.509, 4.854], [6.728, 3.072, 9.802], [0.118, 5.61, 8.263], [6.095, 0.979, 7.655], [7.626, 5.306, 7.474], [10.088, 4.395, 5.226], [0.786, 0.086, 9.021], [10.463, 3.332, 0.02], [3.911, 0.291, 10.32], [9.65, 8.413, 7.951], [10.391, 7.837, 4.807], [7.928, 9.902, 5.573]], "O": [[10.721, 8.31, 2.803], [3.063, 3.182, 0.772], [2.713, 0.13, 6.033], [2.337, 1.43, 9.55], [5.767, 0.567, 3.4], [0.206, 7.35, 9.326], [2.413, 8.025, 2.056], [8.661, 3.747, 10.202], [8.794, 10.725, 3.891], [2.001, 6.042, 7.78], [4.215, 5.651, 1.744], [7.506, 1.274, 9.246], [9.154, 7.947, 0.718], [4.897, 2.184, 9.136], [4.241, 7.56, 9.257], [2.29, 6.893, 10.636], [5.937, 6.836, 10.84], [8.355, 1.873, 1.464], [4.183, 4.799, 9.831], [0.307, 2.526, 1.667], [0.903, 4.108, 9.535], [9.746, 4.24, 7.359], [5.101, 10.464, 8.742], [5.105, 7.993, 2.552], [3.28, 8.373, 6.973], [5.784, 10.188, 6.004], [8.358, 8.246, 4.217], [0.791, 1.063, 3.669], [7.897, 0.708, 6.692], [5.693, 3.63, 3.334], [0.455, 1.132, 7.42], [7.289, 9.869, 1.392], [3.673, 9.839, 3.621], [9.629, 3.714, 3.333], [10.195, 5.296, 1.026], [5.204, 4.808, 5.506], [3.221, 2.014, 3.994], [5.329, 0.909, 0.872], [2.826, 3.317, 7.213], [0.939, 9.227, 7.672], [10.119, 10.611, 1.662], [10.331, 1.544, 9.896], [4.383, 9.417, 0.431], [5.248, 1.901, 6.067], [2.326, 9.771, 9.751], [3.728, 6.722, 4.469], [8.871, 6.466, 8.627], [9.809, 9.339, 6.116], [10.441, 6.736, 6.542], [5.948, 6.455, 7.593], [7.678, 5.729, 2.241], [10.153, 6.038, 3.918], [5.976, 3.52, 0.729], [1.398, 8.732, 4.788], [7.106, 3.234, 7.498], [6.741, 4.999, 9.333], [9.818, 9.942, 9.246], [10.061, 2.36, 5.412], [1.218, 4.294, 5.269], [7.933, 4.864, 5.496], [7.703, 8.724, 7.351], [2.526, 0.416, 1.356], [7.68, 2.232, 3.999]], "Y": [[8.704, 0.192, 10.825], [1.476, 2.039, 5.69], [7.995, 6.174, 0.081], [0.449, 7.217, 0.87], [3.106, 5.279, 5.972], [5.643, 5.862, 3.431], [9.33, 2.038, 7.636], [5.383, 8.587, 7.546], [1.318, 9.976, 2.76]]}}, "structure_relaxed_by_dft": {"cubic_cell_side_angstrom": 10.855, "positions_angstrom": {"Al": [[5.322, 6.105, 9.264], [3.473, 8.065, 3.471], [2.043, 9.392, 6.27], [4.38, 4.293, 0.696], [9.284, 5.232, 2.594]], "Hf": [[6.514, 2.148, 2.273], [9.633, 1.642, 3.223], [2.195, 2.104, 2.232], [6.497, 3.313, 5.249], [2.257, 7.875, 8.791], [8.855, 9.113, 2.412], [5.386, 9.984, 2.034], [4.03, 7.404, 0.628], [2.916, 3.288, 9.106], [4.314, 0.523, 4.847], [6.722, 3.066, 9.778], [0.113, 5.597, 8.264], [6.085, 0.978, 7.651], [7.619, 5.295, 7.464], [10.07, 4.383, 5.215], [0.784, 0.086, 9.018], [10.443, 3.319, 0.022], [3.906, 0.288, 10.313], [9.642, 8.402, 7.939], [10.375, 7.83, 4.808], [7.904, 9.897, 5.565]], "O": [[10.693, 8.302, 2.806], [3.061, 3.166, 0.748], [2.718, 0.13, 6.03], [2.342, 1.418, 9.529], [5.763, 0.577, 3.399], [0.207, 7.346, 9.316], [2.411, 8.025, 2.053], [8.667, 3.731, 10.131], [8.797, 10.708, 3.889], [1.994, 6.023, 7.783], [4.206, 5.637, 1.742], [7.504, 1.263, 9.229], [9.136, 7.956, 0.705], [4.894, 2.182, 9.119], [4.232, 7.548, 9.252], [2.284, 6.867, 10.626], [5.934, 6.821, 10.822], [8.36, 1.886, 1.435], [4.179, 4.795, 9.811], [0.308, 2.521, 1.67], [0.899, 4.079, 9.522], [9.719, 4.246, 7.345], [5.079, 10.45, 8.726], [5.1, 7.983, 2.547], [3.265, 8.36, 6.971], [5.775, 10.172, 5.986], [8.316, 8.234, 4.219], [0.807, 1.073, 3.666], [7.889, 0.715, 6.68], [5.697, 3.621, 3.33], [0.454, 1.14, 7.416], [7.269, 9.874, 1.415], [3.684, 9.829, 3.618], [9.617, 3.707, 3.317], [10.171, 5.284, 1.015], [5.211, 4.795, 5.5], [3.225, 2.026, 3.992], [5.319, 0.919, 0.873], [2.828, 3.304, 7.204], [0.933, 9.221, 7.663], [10.11, 10.607, 1.67], [10.33, 1.526, 9.902], [4.385, 9.403, 0.419], [5.247, 1.898, 6.059], [2.3, 9.744, 9.767], [3.73, 6.718, 4.473], [8.865, 6.456, 8.615], [9.789, 9.329, 6.103], [10.446, 6.747, 6.548], [5.936, 6.446, 7.577], [7.666, 5.728, 2.237], [10.126, 6.031, 3.918], [5.978, 3.527, 0.719], [1.394, 8.724, 4.784], [7.096, 3.221, 7.49], [6.736, 4.994, 9.315], [9.802, 9.93, 9.231], [10.044, 2.357, 5.404], [1.214, 4.3, 5.276], [7.929, 4.857, 5.482], [7.688, 8.721, 7.352], [2.544, 0.42, 1.364], [7.678, 2.221, 3.985]], "Y": [[8.688, 0.168, 10.811], [1.474, 2.042, 5.69], [7.992, 6.164, 0.071], [0.446, 7.215, 0.867], [3.116, 5.272, 5.977], [5.642, 5.85, 3.434], [9.317, 2.036, 7.649], [5.37, 8.576, 7.534], [1.308, 9.971, 2.754]]}}, "run_times": ["melt and quench on the learned potential PET-MAD-S 1.6 (with VASP's single points, to correct its pressure), 6 runs (98 atoms): 4,176 to 7,207 s each on 4 vCPUs (AMD EPYC, Intel Xeon).", "r²SCAN+rVV10 relaxation in VASP, 6 runs (98 atoms): 342 to 1,182 s each on 16 vCPUs (AMD EPYC).", "r²SCAN response to a field in VASP, 4 runs (98 atoms): 1,324 to 2,942 s each on 16 vCPUs (AMD EPYC).", "r²SCAN+rVV10 force constants in VASP, 4 runs (98 atoms): 681 to 911 s each on 16 vCPUs (AMD EPYC).", "r²SCAN+rVV10 elastic constants in VASP, 6 runs (98 atoms): 856 to 1,646 s each on 16 vCPUs (AMD EPYC, Intel Xeon).", "HSE06 levels in VASP, 4 runs (98 atoms): 235 to 375 s each on 16 vCPUs (AMD EPYC).", "r²SCAN optical spectrum in VASP, 4 runs (98 atoms): 577 to 1,163 s each on 16 vCPUs (AMD EPYC, Intel Xeon)."]}